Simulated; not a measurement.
{"formula": "YGaO3", "space_group": "Pnma", "property": "core-level binding energy in X-ray photoemission", "of": {"line": "Ga 2p3/2"}, "method": {"name": "HSE06 without the valence electrons' spin–orbit coupling, with a core electron taken out of one atom in a supercell of 80 atoms, and the valence electrons relaxed (ΔSCF)", "program": "dft", "known_error": "In our tests without moments, this calculation in HSE06 put 15 measured lines of elements past Ti too low by 0.4 to 2.8 eV, so only differences between one element's crystals should be set against measurements."}, "notes": ["The hole leaves the supercell charged. The DFT code adds 0.52 eV for its periodic images, with the electrons' permittivity of 4.1 to 4.2 that it gives in r²SCAN.", "Counted from the valence band's top, an energy tells as much of that top as of the atom's charge, and a spectrum that is counted from the Fermi level would lie higher.", "The energies are the calculation's own, with no measured line to set their scale. In the supercell, the DFT code's search for a lower state of the electrons was off. Satellites, vibrations and surfaces are left out.", "The remaining notes are on the crystal's structure and ground state.", "The gap in r²SCAN is typically 20 to 30% too narrow, by our tests."], "structure": {"cell": {"a": 5.535, "b": 7.547, "c": 5.256}, "sites": [["Y", "4c", 0.0671, 0.25, 0.4821], ["Ga", "4a", 0, 0, 0], ["O", "4c", 0.4651, 0.25, 0.6057], ["O", "8d", 0.197, 0.5543, 0.6952]], "relaxed_in": "r²SCAN", "starting_structure": "a calculated one from the Materials Cloud three-dimensional crystals database, as copied in the data set Massive Atomic Diversity"}, "values": {"binding_energy_from_the_valence_band_top_eV": 1111.5, "counted_from": "the valence band's top"}, "ground_state": {"method": "r²SCAN", "program": "dft", "energy_above_hull_meV_per_atom": 31, "magnetic_order": "none"}, "notes_on_the_results": {"notes": ["The same calculation in plain r²SCAN gives 1117.67 eV. Part of that difference is the core's own, and alike in all of the element's crystals."]}, "run_times": {"this_property": ["HSE06 single point (20 atoms, 32 k-points): 34 s on 16 vCPUs (AMD EPYC).", "r²SCAN DFPT permittivity and Born charges with their ground state (20 atoms, 54 k-points, 96-point k-mesh for the field's response in a reduced basis): 1.7 min on 16 vCPUs (AMD EPYC).", "pydefect, image-charge correction: 2 s on 4 vCPUs (AMD EPYC).", "HSE06 ΔSCF core-level binding energy from a ground state and a spin-polarised core-hole run (80 atoms, 8 k-points): 12 min on 32 vCPUs (AMD EPYC).", "r²SCAN single point (20 atoms, 32 k-points): 8 s on 4 vCPUs (Intel Xeon).", "r²SCAN ΔSCF core-level binding energy from a ground state and a spin-polarised core-hole run (80 atoms, 8 k-points): 40 s on 16 vCPUs (AMD EPYC).", "Together these used 7.4 vCPU-hours."]}}